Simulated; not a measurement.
{"formula": "Rh2AgZn3", "space_group": "P4/mmm", "property": "orbital make-up of the electronic states", "method": {"name": "r²SCAN, with Löwdin's projections of the states", "program": "our DFT code", "known_error": "In our tests on 61 crystals, our DFT code and VASP agreed within 0.05 eV on a centre and 1 point on a share nine times in ten, but another choice of orbitals often changes a share by 10 to 60% of itself, and typically moves a centre by 0.1 eV, or by 0.3 for an early metal's d and 0.7 for a metal's p."}, "notes": ["Our DFT code projects the states on free atoms' orbitals, made orthogonal by Löwdin's method, and our own script averages over energy, so counts and shares are approximate.", "A shell's centre is the mean energy of the middle 80% of its filled states, over all its element's atoms, and its marks are the means around their 10% and 90% points. Its count includes its share of the bonds, so a formally empty shell has one too.", "In our tests against measurement (in arXiv:1505.05245 and arXiv:2007.11150), r²SCAN put the d states of Zn and Cd 1.6 to 3.2 eV too high.", "Energies are from the Fermi level, and states are counted down to −12 eV, or −17 for Zn 3d. A shell may have gaps between its marks, so its centre is a mean and needn't be a level. Weight in a distant band can pull a mark far out, and the centre too.", "Densities of states are of both spins, and are converged to about 5%, except beside narrow peaks and in dips. Those at the Fermi level are averaged over about 0.1 eV, so beside a steep edge they take in its tail."], "caution": "Some of these results are doubtful; see the notes after them.", "structure": {"cell": {"a": 3.062, "c": 8.955}, "sites": [["Rh", "2g", 0, 0, 0.3356], ["Ag", "1a", 0, 0, 0], ["Zn", "1d", 0.5, 0.5, 0.5], ["Zn", "2h", 0.5, 0.5, 0.1868]], "relaxed_in": "r²SCAN", "starting_structure": "a calculated one from the Alexandria database"}, "values": {"filled_shells": {"Rh 4d": {"electrons_per_atom": 8.8, "centre_eV": -2.16, "lower_mark_eV": -4.9, "upper_mark_eV": -0.7}, "Ag 4d": {"electrons_per_atom": 9.9, "centre_eV": -5.44, "lower_mark_eV": -7.0, "upper_mark_eV": -4.3}, "Zn 3d": {"electrons_per_atom": 10.0, "centre_eV": -7.19, "lower_mark_eV": -7.7, "upper_mark_eV": -6.2}}, "states_at_the_fermi_level_per_eV_per_atom": 0.24, "mean_states_per_eV_per_atom_in_ranges_from_the_fermi_level": {"−1.5 to 0 eV": 0.8, "−0.3 to 0 eV": 0.26, "0 to 0.3 eV": 0.22, "0 to 1.5 eV": 0.3}, "shares_at_the_fermi_level_percent": {"Rh 4d": 51, "Zn 3d": 2, "Ag 4d": 2, "the rest": 45}, "states_at_the_fermi_level_per_eV_per_atom_of_its_element": {"Rh 4d": 0.36, "Ag 4d": 0.025, "Zn 3d": 0.01}}, "ground_state": {"method": "r²SCAN", "program": "our DFT code", "energy_above_hull_meV_per_atom": 20, "magnetic_order": "none"}, "notes_on_the_results": {"notes": ["Within 1.5 eV of the Fermi level the density of states, per eV and atom and averaged over about 0.1 eV, is highest (1.32) at −1.10 eV. Within 1.5 eV of the Fermi level it is lowest (0.22) at +0.30 eV.", "The rest of the states lies in shells that aren't named, such as most elements' outer s, or in no orbital, as between the atoms. At the Fermi level it is so large that the named shells are a poor description. Most metals' empty p shells aren't projected on, so their neighbours' counts and shares take in part of that weight.", "The remaining notes are on the crystal's structure and ground state.", "The crystal lies 20 meV per atom above another structure of this formula, one from Alexandria in space group Cmmm."]}, "run_times": {"this_property": ["Our DFT code, r²SCAN single point with density of states (6 atoms, 576 k-points, 3,528-point k-mesh for the density of states): 44 s on 4 vCPUs (Intel Xeon)."]}}